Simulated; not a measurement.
{"formula": "Ni5InSe", "space_group": "P4/mmm", "property": "optical response and colour of a metal", "method": {"name": "r²SCAN", "program": "dft", "known_error": "In our tests on 21 metals, its reflectance near 633 nm missed the measured one by 4 percentage points in the median, but by 19 to 28 in copper, TiN and AuAl₂, and in an earlier test by 38 in VN."}, "notes": ["The spectrum is that of independent particles, without local fields or spin–orbit coupling. The free electrons' damping isn't calculated, but taken as 0.1 eV. The transitions between bands are smeared by 0.1 eV, and their lifetimes, which would smooth peaks and dips, are left out.", "A reflectance is a flat surface's at normal incidence, and the colour is that of its mirror reflection in daylight. They and ε are means over polarisations. The film is free-standing and has that mean ε, and the sunlight is AM1.5G. The sphere is far smaller than the wavelength, and a value for a range is a mean over photon energy.", "The lowest plasmon is taken as the first energy at which ε₁ rises through zero with an ε₂ under 2, or under 5 if that zero is sharp. The strongest peak of energy loss can lie far higher. Over 8 eV ε₁ often grazes zero, so the plasmon can be many eV wide, and another zero could have counted. Its energy hasn't been tested against measurement."], "values": {"unscreened_plasma_energy_of_free_electrons_eV": 3.01, "least_unscreened_plasma_energy_over_polarisations_eV": 2.93, "polarisation_of_plasmon_and_onset": "none, as they are those of the mean ε", "lowest_plasmon_eV": 15.67, "interband_onset_eV": null, "reflectance_percent": {"450 nm": 46, "550 nm": 62, "633 nm": 65, "650 nm": 66}, "permittivity_at_633_nm": {"ε1": -10, "ε2": 18}, "interband_ε2": {"0.5 eV": 66, "0.75 eV": 61, "1 eV": 63, "1.25 eV": 43, "1.5 eV": 29, "2 eV": 17, "3 eV": 9.5, "5 eV": 6.9}, "plasmonic_quality_−ε1/ε2_at_633_nm": 0.59, "colour_CIELAB": {"L*": 82, "a*": -1, "b*": 13, "C*": 14}, "sunlight_absorbed_by_an_opaque_piece_percent": 37, "daylight_through_a_10_nm_film_percent": 30, "width_of_hyperbolic_range_eV": 0.0, "absorption_of_a_small_sphere_in_water_um2_per_um3": {"400 to 700 nm": 23, "700 to 1350 nm": 3.9}, "mean_interband_ε2_from_800_to_2500_nm": 52}, "structure": {"cell": {"a": 3.719, "c": 6.561}, "sites": [["Ni", "1a", 0, 0, 0], ["Ni", "4i", 0, 0.5, 0.282], ["In", "1c", 0.5, 0.5, 0], ["Se", "1b", 0, 0, 0.5]], "relaxed_in": "r²SCAN", "starting_structure": "a guess, made by putting other elements into another crystal's structure, and relaxing or resizing it with learned potentials"}, "ground_state": {"method": "r²SCAN", "program": "dft", "energy_above_hull_meV_per_atom": 118, "magnetic_order": "none"}, "notes_on_the_results": {"notes": ["The free electrons' plasma energy is 3.01 eV (2.9 across c and 3.2 along c). The mean ε₁ first rises through zero at 0.28 eV, but with an ε₂ of 128 that is too damped to count as a plasmon. The lowest zero that is sharp, or has little loss, is the plasmon at 15.67 eV.", "Up to 8 eV, the mean ε₂ of the transitions between bands has a local peak of 6.6 at 7.0 eV. It is already over 1 at 0.3 eV, the lowest energy that is looked at, so no onset is given. A clear window, in which it stays under 1 just above the plasmon, is looked for only where the plasmon lies under 5 eV.", "The absorption of a small sphere of it in water has no strong, clear peak between 0.5 and 5 eV, but rises to 59 μm² per μm³ by 5 eV. The sphere's plasmon needs ε₁ near −3.5 and a small ε₂.", "From 0.37 eV to 0.72 eV, ε₁ is negative for one polarisation and positive for another, and that is the widest of several such stretches. But to count as hyperbolic it has to be larger in size than ε₂ in both, and no such range is 0.05 eV wide. Within that stretch it comes nearest at 0.52 eV, where ε is 17 + 60i across c and −24 + 89i along c."]}, "run_times": {"this_property": ["r²SCAN single point with independent-particle optics (7 atoms, 640 k-points, 320-point k-mesh for the optics, 116 bands, k·p interpolation between the k-points): 53 s on 4 vCPUs (AMD EPYC)."]}}